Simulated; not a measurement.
{"formula": "Ti4AuC2Bi", "space_group": "P-6m2", "property": "Bader charges", "method": {"name": "r²SCAN, with Bader's analysis of the density", "program": "our DFT code", "known_error": "In our tests on over 100 crystals, our DFT code's and VASP's mean charges of an element differed by 0.01 e in the median, and by about 0.3 e at most, in perchlorates, where our DFT code's match a calculation with all the electrons."}, "notes": ["Sites are numbered by element in the order of the structure's list, and are given only where an element's atoms differ by 0.05 e or more.", "A Bader charge is not an oxidation state: in a salt it's usually smaller, and in an alloy it also counts how the atoms share the space.", "Our own script averages the atoms' charges, and gives any maximum of the density on a bond between two like atoms of a non-metal or metalloid to those atoms.", "Electrons between the atoms, as in an electride, count as an atom's unless the density has a maximum there.", "The values leave out spin–orbit coupling."], "values": {"mean_charges_e": {"Ti": 1.54, "Au": -1.15, "C": -2.11, "Bi": -0.78}, "charges_of_unlike_sites_e": {"Ti1": 1.47, "Ti2": 1.61}, "mean_basin_volumes_Å3": {"Ti": 9.8, "Au": 24.9, "C": 14.0, "Bi": 26.8}}, "structure": {"cell": {"a": 3.179, "c": 13.57}, "sites": [["Ti", "2g", 0, 0, 0.3251], ["Ti", "2h", "1/3", "2/3", 0.1615], ["Au", "1a", 0, 0, 0], ["C", "2i", "2/3", "1/3", 0.2445], ["Bi", "1d", "1/3", "2/3", 0.5]], "relaxed_in": "r²SCAN", "starting_structure": "a calculated one from the Open Quantum Materials Database"}, "ground_state": {"method": "r²SCAN", "program": "our DFT code", "energy_above_hull_meV_per_atom": 77, "magnetic_order": "none"}, "run_times": {"this_property": ["Our DFT code, r²SCAN single point with Bader charges (8 atoms, 1,024 k-points): 30 s on 4 vCPUs (AMD EPYC)."]}}